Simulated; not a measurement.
{"formula": "BiSeI", "space_group": "Pnma", "property": "the band gap in LAK, TASK, mTASK or HLE17, semilocal stand-ins for a hybrid", "method": {"name": "a meta-GGA made for gaps, starting from the crystal as relaxed in r²SCAN+rVV10", "program": "VASP 6.6.1", "settings": {"functional": "mTASK"}, "run_in": "mTASK", "in_general": "Each meta-GGA is self-consistent on the ground state's structure and magnetic order, without spin–orbit coupling. In our tests against measured gaps, mean errors for s–p semiconductors and wide-gap insulators were: TASK +0.1 and −0.5 eV, mTASK +0.4 and +0.5, LAK −0.2 and −2.4, HLE17 −0.3 and −1.7, and r²SCAN −0.6 and −2.5. All were low for oxides with empty d shells, and TASK averaged −0.7 in oxides and fluorides. VASP gives the levels, and our own scripts find the band edges. Any check in GPAW calls Libxc through a wrapper of our own for LAK and HLE17, and makes some of its PAW files afresh.", "caveats": ["With Tl, Pb or Bi, mTASK's gaps lay 1.0 eV over the measured ones on average in our six tests, partly for want of spin–orbit coupling."]}, "notes": ["With Tl, Pb or Bi, mTASK's gaps lay 1.0 eV over the measured ones on average in our six tests, partly for want of spin–orbit coupling."], "structure": {"cell": {"a": 8.795, "b": 4.226, "c": 10.663}, "sites": [["Bi", "4c", 0.1256, 0.25, 0.1285], ["Se", "4c", 0.3313, 0.25, 0.4511], ["I", "4c", 0.0152, 0.25, 0.6735]], "relaxed_in": "r²SCAN+rVV10", "starting_structure": "a measured one from the Crystallography Open Database"}, "values": {"band_gap_in_mTASK_in_eV": 2.55, "excess_of_the_least_direct_gap_over_the_band_gap_in_mTASK_in_eV": 0.03}, "notes_on_the_results": {"notes": ["Band gap in mTASK, by VASP, on the structure that r²SCAN+rVV10 gave: 2.55 eV, indirect, from a point near k = (0.02, 0.01, 0.42) to a point near k = (0.29, 0.01, 0.36). At their nearest, the two edges' k-points lie 0.20 Å⁻¹ apart. The least direct gap is 2.57 eV, at a point near k = (0.27, 0, 0.34). Here k is in the reciprocal axes of the conventional cell.", "Band gap in r²SCAN+rVV10 itself, by our DFT code in the ground state: 1.81 eV, indirect, from a point near k = (0.01, 0, 0.42) to a point near k = (0.3, 0.01, 0.38)."]}, "run_times": {"this_calculation": ["VASP, mTASK ground state and band-edge search (12 atoms, 36 k-points): 8.5 min on 16 vCPUs (Intel Xeon)."]}}